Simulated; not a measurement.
{"formula": "RbLuFeS3", "space_group": "P2_1/m", "property": "effective masses", "method": {"name": "r²SCAN+rVV10 without spin–orbit coupling or phonons, as the bare bands' conductivity masses, averaged over each edge's carriers at 300 K", "program": "The DFT code and BoltzTraP2 26.3.1"}, "notes": ["A carrier's mass is the harmonic mean over directions.", "The distance to the next band is the least at one k-point, among the states within 0.1 eV of the edge.", "The masses are averaged over magnetic domains.", "The moments are held in their order, which a real crystal may have lost at 300 K. Another order, even of nearly the same energy, can halve or double a heavy mass.", "Values are capped at 50 mₑ. A heavier mass is only rough, and the interpolation's noise can make it far too light.", "The magnetic cell is 4 times as large as the crystal's primitive cell. That folds the bands, so the next band can be the same one, brought from another wavevector.", "The remaining notes are on the crystal's structure and ground state.", "r²SCAN's large moments can open a gap in a chalcogenide or pnictide of Fe, Co or Ni that is really a metal, as FeSe is, though a real gap may also be over twice as wide.", "r²SCAN+rVV10 can choose the wrong magnetic order, or give one to a crystal that really has none.", "r²SCAN puts the magnetic metals Cr, Fe and Co too low in energy beside many of their compounds, so this crystal's energy above the hull may be too high."], "caution": "Some of these results are doubtful; see the notes after them.", "values": {"electron_mass_mₑ": "over 50", "electron_masses_by_direction_mₑ": {"along b": "over 50", "at 9° from c": "over 50", "at 9° from the normal to the bc plane": "over 50"}, "electron_density_of_states_mass_mₑ": 12, "effective_density_of_conduction_states_at_300_K_per_cm3": 1.1e+21, "distance_to_the_next_conduction_band_of_its_spin_eV": 0.1, "hole_mass_mₑ": 10, "hole_masses_by_direction_mₑ": {"at 18° from the normal to the ab plane": 6.7, "along b": 8.5, "at 18° from a": 32}, "hole_density_of_states_mass_mₑ": 5.7, "effective_density_of_valence_states_at_300_K_per_cm3": 3.4e+20, "distance_to_the_next_valence_band_of_its_spin_eV": 0.34}, "structure": {"cell": {"a": 8.944, "b": 3.865, "c": 9.292, "beta": 109.95}, "sites": [["Rb", "2e", 0.2091, 0.25, 0.2358], ["Lu", "2e", 0.6651, 0.25, 0.1425], ["Fe", "2e", 0.0739, 0.25, 0.5937], ["S", "2e", 0.123, 0.25, 0.8517], ["S", "2e", 0.5323, 0.25, 0.8428], ["S", "2e", 0.8027, 0.25, 0.4602]], "relaxed_in": "r²SCAN+rVV10", "starting_structure": "a calculated one from the Open Quantum Materials Database"}, "ground_state": {"method": "r²SCAN+rVV10", "program": "dft", "energy_above_hull_meV_per_atom": 19, "magnetic_order": "antiferromagnetic"}, "notes_on_the_results": {"notes": ["Electrons: 95 mₑ along b, 150 at 9° from c and 590 at 9° from the normal to the bc plane, with a harmonic mean of 160. Their density-of-states mass, with all bands and valleys, is 12.2 mₑ. At the edge's own wavevector, the next band of its spin lies 0.24 eV higher. Among the states within 0.1 eV of the edge, that vertical distance falls to about 0.10 eV.", "The gap of these bands, 0.22 eV, is well under HSE06's, 1.91, but HSE06 can overstate the gaps of such compounds, so either may be the nearer.", "The real crystal may be a metal, without these band edges.", "The remaining notes are on the crystal's structure and ground state.", "In its magnetic order, a distortion strains the crystal by up to 0.6% and shifts atoms by up to 0.08 Å, which is averaged out in the structure that is given."], "on_the_method": {"known_error": "We have no test on magnets or on bands as narrow as its electrons' and holes', whose masses depend strongly on the functional, and whose real carriers often hop as small polarons."}}, "run_times": {"this_property": ["r²SCAN+rVV10 single point with band energies, 7 runs (48 atoms, 36 k-points, spin-polarised): from 74 s (bands at 7 k-points) to 12 min (bands at 206 k-points) on 16 vCPUs (Intel Xeon), summing to 50 min.", "BoltzTraP2, band interpolation and Boltzmann transport (48 atoms, 16 bands, 203 irreducible k-points): 4 s on 4 vCPUs (AMD EPYC).", "Together these used 13 vCPU-hours."]}}